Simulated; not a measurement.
{"formula": "CuSnF6", "space_group": "P-1", "property": "magnetic ground state among collinear orders", "method": {"name": "r²SCAN", "program": "dft", "known_error": "On insulators without a U in our tests, it told rightly whether a magnet has a net moment or is an antiferromagnet in 124 of 135, missed measured ordered moments by 0.4 μB on average, and gave an order to 9 of 22 that really have none. Its competing phases and elements may have used one too. Put on one zero, their energies agreed within 0.13 meV per atom in nine of ten, but about one magnetic run in fifty ended in another state."}, "notes": ["The moments are spins alone, and a site's is that within a sphere whose radius is about 0.4 of its atom's shortest bond.", "A label such as F1 counts that element's sites, in the structure's order.", "The values with spin–orbit coupling rest on a further run, with no atom moved and the spins started along c. All the others leave it out."], "caution": "Some of these results are doubtful; see the notes after them.", "structure": {"cell": {"a": 5.024, "b": 5.081, "c": 5.405, "alpha": 63.18, "beta": 89.67, "gamma": 62.09}, "sites": [["Cu", "1a", 0, 0, 0], ["Sn", "1f", 0.5, 0, 0.5], ["F", "2i", 0.1216, 0.1245, 0.2482], ["F", "2i", 0.2431, 0.1372, 0.7515], ["F", "2i", 0.4059, 0.4702, 0.2645]], "relaxed_in": "r²SCAN", "starting_structure": "a calculated one from the Materials Project"}, "values": {"magnetic_order": "antiferromagnetic", "kind_of_order_is_decided_in_this_method": false, "net_moment_μB_per_formula_unit": 0.0, "site_moments_μB": {"Cu": [0.8, -0.8], "F1": [0.04, -0.04], "F2": [0.04, -0.04]}, "with_spin_orbit": {"sizes_of_spin_moments_μB": {"Cu": 0.8}}, "without_it_on_the_same_k_points": {"sizes_of_spin_moments_μB": {"Cu": 0.8}}, "list_of_orders_from_another_structure_or_filling": [{"order": "the ground state's order (spins opposed in 2/3 of the Cu–Cu pairs at 5.14 Å and 2/3 at 5.50 Å)", "energy_meV_per_magnetic_atom": -82}, {"order": "spins opposed in 2/3 of the Cu–Cu pairs at 5.14 Å and 1/3 at 5.50 Å", "energy_meV_per_magnetic_atom": -82}, {"order": "spins opposed in 2/3 of the Cu–Cu pairs at 5.14 Å and half at 5.50 Å", "energy_meV_per_magnetic_atom": -81}, {"order": "parallel spins", "energy_meV_per_magnetic_atom": 0}]}, "ground_state": {"method": "r²SCAN", "program": "dft", "energy_above_hull_meV_per_atom": 0}, "notes_on_the_results": {"notes": ["By their coarse meshes of k-points, the list's energies can be several meV off.", "The crystal's relaxation began in space group R-3 with 8 atoms in the primitive cell, and didn't keep that symmetry.", "The magnetic order is undecided, since the lowest states are too close to rank with confidence. One of them has a net moment of 1.0 μB per formula unit, and the values are for another. Spins are opposed in all of the Cu–Cu pairs at 5.02 Å and in none at 5.08 Å. The spins form alternating (1 0 −1) layers, 3.7 Å apart.", "This is the lowest state found from eight collinear starts. The list's distances and energies, per Cu, are from rougher runs with fewer k-points, on the structure to which parallel spins first relaxed. With the two compared states relaxed and with the full k-points, this state lies 0.4 meV per Cu below parallel spins. The list leaves out further states, from +35 up. In the list, the state at 0 is a metal.", "The starting structure's symmetry leaves electrons in a partly filled degenerate level, which this order's lower symmetry splits. Parallel spins weren't found with the same distortion, so the small difference between the two may hold more than a coupling of the spins.", "The list is from before parallel spins gained 235 meV per Cu, so its differences hold much of that gain, and aren't couplings of the spins.", "Without a U, the gap in r²SCAN of a compound with moments on an open d shell can be several times too narrow."]}}